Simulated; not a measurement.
{"material": "amorphous Hf₈₇Al₁₃ oxide", "family": "amorphous high-κ oxides", "design": {"base": "Hf", "second": "Al", "second_percent": 13, "third": null, "third_percent": 0, "fourth": null, "fourth_percent": 0, "nitrogen": 0}, "nominal_atomic_percent": {"Al": 4.43, "Hf": 29.64, "O": 65.93}, "method": "One cell of this glass, which learned potentials quenched from the melt and DFT then relaxed. One cell's values scatter about the glass's. Springs kept the hot anions from pairing. So fast a quench leaves more disorder than a real glass has, and the composition may really crystallise or unmix. VASP then calculated the cells in r²SCAN+rVV10 at one k-point, without spin. A cell counts as relaxed if no force is over 0.15 eV/Å. A learned potential proposes how the ions follow a strain or a field, and directions in which it slides are pinned. That can leave one cell's modulus a fifth too high. The moduli are Voigt's averages, an upper bound. Neighbours are counted within 1.32 times the cation's usual distance to its three nearest anions, and their means are over the cations. The mean bond length averages each kind of bond's median. The formation energy is from the elements' crystals and molecules, whose runs had their own cutoff and k-meshes, with no correction. The electrons' responses are plain r²SCAN's. The spectrum is of independent electrons on a finer mesh, with the empty bands raised by HSE06's shift. Tauc's line is fitted where α is 30,000 to 200,000 per cm, and no gap is given where it ends well below the cells' lowest transitions. The index is at 633 nm, from ε∞ in a finite field, with that spectrum's dispersion.", "check_against_measurements": {"summary": "Against measurements on dense films and bulk glasses of oxides and oxynitrides, this method's mean error, and its root-mean-square error in a change, were: density 1% low and 5% (45 cases); Young's modulus 18% low and 21% (29 cases); index 1% high and 3% (34 cases); dielectric constant κ 3% low and 37% (76 cases); Tauc gap 13% low and 23% (31 cases, and 1 with no value). Over amorphous materials of all sorts, they were 1% high and 2% for 50 bond lengths, and 1% high and 13% for 53 coordination numbers. No formation energy or thermal conductivity was compared.", "properties": {"density": {"bar": "met", "least_change_taken_as_resolved": "12%"}, "Young's modulus": {"bar": "missed, with an error in a change of 21% (23% among films), against a bar of 11% and 64% for predicting no change", "least_change_taken_as_resolved": "26%"}, "refractive index": {"bar": "missed, with an error in a change of 4.1% among films, against a bar of 3.5% and 19% for predicting no change", "least_change_taken_as_resolved": "7%"}, "dielectric constant κ": {"bar": "missed, with an error in a change of 37% (45% among films), against a bar of 15% and 90% for predicting no change", "least_change_taken_as_resolved": "57%"}, "Tauc gap": {"bar": "missed, with an error in a change of 23%, against a bar of 9% and 39% for predicting no change", "least_change_taken_as_resolved": "26%"}, "mean bond length": {"bar": "missed, with an error in a change of 2.7% among films, against a bar of 2% and 22% for predicting no change", "least_change_taken_as_resolved": "4%"}, "mean coordination number": {"bar": "missed, with an error in a change of 13% (15% among films), against a bar of 10% and 69% for predicting no change", "least_change_taken_as_resolved": "17%"}}}, "atoms_in_the_cell": {"Al": 4, "Hf": 30, "O": 66}, "density_g_per_cm3": 8.918, "youngs_modulus_gpa": 133.247, "mean_coordination": 6.088, "mean_bond_length_angstrom": 2.075, "formation_energy_ev_per_atom": -3.646, "bulk_modulus_gpa": 132.242, "shear_modulus_gpa": 50.015, "failures": [], "structure_from_the_learned_potential": {"cubic_cell_side_angstrom": 10.694, "positions_angstrom": {"Al": [[4.129, 10.511, 2.964], [2.276, 8.112, 1.665], [3.9, 2.774, 10.217], [4.967, 3.861, 7.877]], "Hf": [[7.208, 7.476, 10.082], [0.416, 2.483, 6.604], [10.276, 6.054, 0.156], [4.625, 5.333, 2.411], [0.737, 5.639, 7.336], [8.0, 6.481, 2.692], [6.872, 4.152, 10.57], [0.005, 2.886, 9.956], [2.584, 8.311, 5.16], [6.588, 9.946, 7.226], [4.631, 7.074, 8.076], [10.12, 0.022, 1.869], [7.526, 4.416, 5.453], [7.207, 9.466, 1.965], [8.742, 7.761, 5.909], [7.94, 2.334, 7.841], [9.651, 3.381, 2.766], [4.474, 9.657, 10.211], [5.717, 7.826, 4.889], [6.175, 2.108, 3.201], [1.567, 8.19, 9.063], [2.016, 2.646, 3.205], [3.487, 1.057, 6.043], [2.119, 0.491, 0.47], [3.424, 4.68, 5.486], [0.548, 10.033, 6.63], [9.183, 10.466, 9.384], [8.492, 0.355, 4.986], [0.258, 6.485, 4.07], [2.909, 5.58, 10.338]], "O": [[3.63, 7.689, 9.799], [7.235, 6.356, 4.948], [3.515, 9.468, 1.409], [10.64, 6.794, 8.872], [5.832, 0.177, 2.355], [1.293, 7.346, 0.322], [0.118, 9.589, 8.612], [6.967, 9.526, 5.09], [5.622, 3.04, 9.401], [9.791, 3.774, 0.878], [8.172, 1.912, 3.538], [2.04, 8.657, 7.198], [1.085, 4.78, 10.5], [7.195, 1.153, 6.253], [4.134, 2.948, 6.54], [3.971, 4.13, 0.787], [4.666, 5.389, 6.916], [2.452, 6.32, 8.329], [3.419, 6.574, 1.498], [5.846, 5.993, 9.416], [1.995, 2.38, 10.466], [5.614, 8.811, 8.732], [0.587, 4.224, 3.578], [4.47, 6.2, 4.247], [0.187, 1.73, 2.591], [8.508, 10.46, 0.649], [0.243, 8.314, 5.489], [7.414, 0.492, 8.676], [6.75, 3.905, 7.266], [9.822, 6.0, 6.066], [9.19, 7.546, 3.972], [8.463, 4.672, 3.607], [8.328, 8.672, 9.071], [0.055, 3.92, 8.226], [10.358, 0.879, 5.456], [1.904, 6.244, 5.492], [9.873, 1.527, 8.236], [9.039, 3.165, 6.17], [0.999, 9.656, 1.555], [10.667, 0.87, 10.68], [1.925, 2.189, 5.0], [3.471, 3.985, 3.505], [2.888, 1.072, 2.292], [9.01, 9.705, 6.598], [8.34, 5.719, 10.273], [4.149, 0.979, 10.496], [8.348, 3.062, 9.7], [6.464, 5.574, 1.558], [1.697, 4.076, 6.461], [4.788, 0.027, 7.094], [8.352, 7.791, 1.118], [1.689, 7.658, 3.292], [4.527, 1.16, 4.237], [4.176, 9.026, 3.984], [8.826, 10.03, 3.214], [1.687, 1.076, 7.293], [6.537, 7.882, 2.994], [6.03, 3.717, 4.387], [2.186, 10.258, 5.226], [6.05, 8.798, 0.47], [6.839, 7.819, 6.849], [6.45, 2.977, 1.487], [10.108, 6.124, 2.166], [3.496, 4.085, 9.014], [4.256, 7.935, 6.294], [2.48, 9.913, 9.702]]}}, "structure_relaxed_by_dft": {"cubic_cell_side_angstrom": 10.667, "positions_angstrom": {"Al": [[4.116, 10.479, 2.952], [2.255, 8.101, 1.667], [3.891, 2.775, 10.194], [4.963, 3.859, 7.864]], "Hf": [[7.154, 7.467, 10.037], [0.427, 2.479, 6.591], [10.235, 6.071, 0.135], [4.611, 5.331, 2.396], [0.74, 5.631, 7.299], [7.99, 6.473, 2.67], [6.864, 4.154, 10.536], [10.652, 2.895, 9.932], [2.578, 8.267, 5.142], [6.598, 9.897, 7.234], [4.591, 7.039, 8.046], [10.101, 0.005, 1.866], [7.541, 4.439, 5.454], [7.185, 9.457, 1.959], [8.746, 7.728, 5.888], [7.92, 2.334, 7.811], [9.604, 3.343, 2.765], [4.463, 9.631, 10.171], [5.713, 7.812, 4.876], [6.127, 2.121, 3.211], [1.559, 8.179, 9.037], [2.006, 2.628, 3.195], [3.48, 1.028, 6.054], [2.112, 0.498, 0.456], [3.435, 4.623, 5.46], [0.539, 10.005, 6.616], [9.161, 10.462, 9.367], [8.462, 0.365, 4.977], [0.254, 6.425, 4.042], [2.887, 5.574, 10.317]], "O": [[3.614, 7.68, 9.781], [7.233, 6.364, 4.918], [3.505, 9.449, 1.395], [10.602, 6.791, 8.817], [5.816, 0.19, 2.353], [1.283, 7.328, 0.314], [0.111, 9.568, 8.599], [6.939, 9.514, 5.084], [5.618, 3.028, 9.377], [9.742, 3.768, 0.886], [8.13, 1.914, 3.532], [2.037, 8.618, 7.178], [1.055, 4.772, 10.461], [7.162, 1.152, 6.247], [4.15, 2.914, 6.539], [3.96, 4.128, 0.79], [4.657, 5.368, 6.882], [2.448, 6.305, 8.314], [3.395, 6.573, 1.496], [5.807, 5.953, 9.394], [1.993, 2.396, 10.452], [5.616, 8.741, 8.722], [0.58, 4.202, 3.569], [4.458, 6.181, 4.236], [0.191, 1.712, 2.593], [8.493, 10.433, 0.651], [0.234, 8.251, 5.515], [7.394, 0.503, 8.664], [6.752, 3.926, 7.264], [9.78, 5.93, 6.014], [9.189, 7.533, 3.945], [8.466, 4.679, 3.602], [8.28, 8.68, 9.032], [0.041, 3.916, 8.191], [10.338, 0.875, 5.441], [1.902, 6.199, 5.468], [9.853, 1.521, 8.21], [9.027, 3.141, 6.139], [1.005, 9.611, 1.543], [10.644, 0.881, 10.666], [1.945, 2.198, 5.003], [3.476, 3.96, 3.475], [2.883, 1.056, 2.293], [8.984, 9.684, 6.572], [8.307, 5.711, 10.221], [4.137, 0.985, 10.468], [8.345, 3.045, 9.673], [6.455, 5.579, 1.541], [1.727, 4.056, 6.485], [4.778, 0.001, 7.127], [8.337, 7.778, 1.091], [1.675, 7.631, 3.29], [4.505, 1.146, 4.245], [4.161, 8.997, 3.965], [8.8, 10.012, 3.212], [1.687, 1.059, 7.284], [6.527, 7.872, 2.98], [6.024, 3.737, 4.402], [2.17, 10.218, 5.216], [6.025, 8.78, 0.476], [6.841, 7.785, 6.828], [6.431, 2.996, 1.5], [10.088, 6.113, 2.142], [3.494, 4.09, 8.995], [4.255, 7.92, 6.278], [2.471, 9.9, 9.662]]}}, "run_times": ["melt and quench on the learned potential PET-MAD-S 1.6, 3 runs (97 to 100 atoms): 3,828 to 5,581 s each on 4 vCPUs (AMD EPYC, Intel Xeon).", "r²SCAN+rVV10 relaxation in VASP, 6 runs (97 to 102 atoms): 301 to 987 s each on 16 vCPUs (AMD EPYC, Intel Xeon).", "r²SCAN response to a field in VASP, 4 runs (97 to 102 atoms): 856 to 1,935 s each on 16 vCPUs (AMD EPYC, Intel Xeon).", "r²SCAN+rVV10 force constants in VASP, 4 runs (97 to 102 atoms): 521 to 941 s each on 16 vCPUs (AMD EPYC, Intel Xeon).", "r²SCAN+rVV10 elastic constants in VASP, 6 runs (97 to 102 atoms): 749 to 2,275 s each on 16 vCPUs (AMD EPYC, Intel Xeon).", "HSE06 levels in VASP, 4 runs (97 to 102 atoms): 165 to 264 s each on 16 vCPUs (AMD EPYC, Intel Xeon).", "r²SCAN optical spectrum in VASP, 4 runs (97 to 102 atoms): 499 to 755 s each on 16 vCPUs (AMD EPYC, Intel Xeon).", "melt and quench on the learned potential PET-MAD-S 1.6 (with VASP's single points, to correct its pressure), 3 runs (97 to 102 atoms): 5,303 to 9,723 s each on 4 vCPUs (AMD EPYC, Intel Xeon)."]}